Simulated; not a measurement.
{"formula": "MgSO4", "space_group": "Pnma", "property": "point defect", "of": {"defect": "O vacancy", "site": ["O", "8d", 0.1249, 0.0674, 0.3367]}, "method": {"name": "DD-RSH-CAM supercell at one k-point, with the atoms held where r²SCAN left them after a search in PBEsol, and corrected for its size", "program": "VASP 6.6.1, with our DFT code for the band gap and the permittivities, and pydefect 0.10.1 for the correction", "known_error": "Seven anion vacancies' levels were 0.2 eV from measured ones on average."}, "notes": ["In our tests on nine oxides of Zn, Cd or main-group metals, DD-RSH-CAM's gap was always wider than the measured one, by 0.7 eV on average. So this gap may be too wide, and levels may lie nearer one edge or both than is given.", "The remaining notes are on the crystal's structure and ground state.", "The gap in r²SCAN is typically 20 to 30% too narrow, by our tests."], "caution": "Some of these results are doubtful; see the notes after them.", "structure": {"cell": {"a": 8.611, "b": 6.66, "c": 4.756}, "sites": [["Mg", "4a", 0, 0, 0], ["S", "4c", 0.1788, 0.25, 0.476], ["O", "4c", 0.1244, 0.25, 0.7728], ["O", "4c", 0.3529, 0.25, 0.4613], ["O", "8d", 0.1249, 0.0674, 0.3367]], "relaxed_in": "r²SCAN", "starting_structure": "a measured one from the Crystallography Open Database"}, "values": {"host_band_gap_eV": 10.84, "stable_charges": [2, 0], "further_charges_may_be_stable": true, "transition_levels": [{"charges": "+2/0", "above_valence_band_eV": 4.11, "below_conduction_band_eV": 6.73}]}, "ground_state": {"method": "r²SCAN", "program": "our DFT code", "energy_above_hull_meV_per_atom": 5, "magnetic_order": "none"}, "notes_on_the_results": {"notes": ["Charges from +2 to 0 were calculated, in a supercell of 96 atoms whose images lie 10.9 Å apart. There, at one mean-value k-point, away from Γ, VASP relaxed eight defect structures with PBEsol, and then, with r²SCAN, the best at each charge that the defect held. A relaxation stops, often at its first step in the second functional, once it is predicted to gain under 4 meV more in the first or 8 meV in the second, and that gain is counted. One that runs out of steps may have up to 50 meV left. The size correction (after Kumagai and Oba) uses a static permittivity of 6.6 to 9.5 by axis. Of three sites it is on the one that is lowest at a charge of +2, by 0.63 and 1.38 eV in PBEsol. Its other charges were started only there, and on another site its levels may differ.", "VASP then ran DD-RSH-CAM on three of the defect's structures and on the perfect cell, with the atoms held. Those are the states that were stable in r²SCAN or might become so, and the hybrid hasn't tested any other charge. The valence-band top is the perfect cell's highest level, moved by r²SCAN's step from its k-point to the true top, and the gap of 10.8 eV is DD-RSH-CAM's by our DFT code. DD-RSH-CAM's share of exact exchange falls from 100% at short range to 40% at long range, which is the inverse of the crystal's electronic permittivity, and is half way between at 0.3 Å.", "As the Fermi level rises through the gap, the defect's charge goes from +2 to 0. (+2/0) lies 4.11 eV above the valence-band top and 6.73 eV below the conduction-band bottom. It takes more than one electron at once (negative U), and there the charge +1 lies 0.33 eV higher. No negative state was found to be stable in the gap.", "Counting from the valence-band top, the study from r²SCAN's energies, in HSE06's gap of 7.8 eV, has (+2/0) at 1.91 eV. That puts (+2/0) 5.93 eV below HSE06's conduction-band bottom.", "At a charge of +2, its nearest S (at first 1.46 Å away) moves about 0.95 Å outwards. At a charge of 0, its nearest S (at first 1.46 Å away) moves about 0.2 Å inwards.", "At a charge of 0, DD-RSH-CAM leaves a force of 2.6 eV/Å, net of any in the perfect cell, on an atom, so that state might gain up to some tenths of an eV by relaxing.", "No run was made at a negative charge, since the search stops where PBEsol shows no level of the defect's own for more electrons, so such a state isn't ruled out.", "The remaining notes are on the crystal's structure and ground state.", "The crystal lies 5 meV per atom above another structure of this formula, a measured one (COD 2300128) in space group Cmcm."]}, "run_times": {"this_property": ["Our DFT code, r²SCAN DFPT permittivity and Born charges with their ground state (24 atoms, 36 k-points, further k-points of its own for the field's response): 38 s on 16 vCPUs (AMD EPYC).", "Our DFT code, RPA@r²SCAN dielectric matrix at one q-point with its ground state (24 atoms, 2 k-points, 1,138 empty bands, 150 eV screening cutoff): 45 s on 16 vCPUs (Intel Xeon).", "Our DFT code, DD-RSH-CAM single point (24 atoms, 24 k-points): 45 s on 16 vCPUs (Intel Xeon).", "Our DFT code, DD-RSH-CAM's screened stand-in single point with band energies (24 atoms, 24 k-points, bands at 2 k-points): 76 s on 16 vCPUs (Intel Xeon).", "Our DFT code, r²SCAN single point (24 atoms, 36 k-points): 7 s on 4 vCPUs (Intel Xeon).", "Our DFT code, HSE06 single point with band energies (24 atoms, 24 k-points, bands at 2 k-points): 49 s on 16 vCPUs (Intel Xeon).", "Our DFT code, r²SCAN single point with band energies (24 atoms, 90 k-points, bands at 4 k-points): 18 s on 4 vCPUs (Intel Xeon).", "Our DFT code, r²SCAN DFPT Γ-point phonons, permittivity and Born charges with their ground state (24 atoms, 36 k-points, further k-points of its own for the field's response): 1.9 min on 4 vCPUs (Intel Xeon 6975P-C).", "pydefect, finite-size charge corrections, 10 runs: 2 to 4 s each on 4 vCPUs (AMD EPYC), summing to 28 s.", "Its runs, timed or not, include those on the perfect crystal, and the semilocal search for the defect's structures."]}}